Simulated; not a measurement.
{"formula": "SnOF2", "space_group": "Pca2_1", "property": "second-order optical susceptibility", "method": {"name": "r²SCAN perturbation theory to third order, for the electrons at low frequency with the ions held, on the structure from r²SCAN+rVV10", "program": "The DFT code, with our own scripts for the figures over directions", "known_error": "In our tests on 17 crystals with gaps over 1.5 eV in r²SCAN, a main entry was typically 15% from the one measured with infrared light and at worst 3 times it, in NaNO₂, and small entries were far rougher."}, "notes": ["The response has local fields but no excitons, and keeps r²SCAN's own gap, which is about 3.0 eV on its k-mesh, though a mesh can miss the band edges.", "d is half of χ⁽²⁾, in Voigt's notation with x, y and z along a, b and c. Symmetry, and Kleinman's at low frequency, gives the entries that aren't listed, and all change sign in the inverted crystal.", "A powder's d is Kurtz and Perry's root mean square over orientations, which ignores phase matching. The largest d is a size, without its sign.", "Miller's ratio is the powder's d over the cube of the mean linear susceptibility.", "Where a cation has a lone pair, as Pb, Bi and Sn can, r²SCAN can greatly overstate the polar distortion, as it did in PbTiO₃ and Sn₂P₂S₆.", "The values leave out spin–orbit coupling.", "The remaining notes are on the crystal's structure and ground state.", "The gap of a halide in r²SCAN+rVV10 is typically 25 to 35% too narrow, by our tests."], "caution": "The crystal's structure or ground state is in some doubt; see the notes after the results.", "structure": {"cell": {"a": 5.159, "b": 7.509, "c": 5.164}, "sites": [["Sn", "4a", 0.0125, 0.1674, 0], ["O", "4a", 0.1461, 0.0628, 0.3478], ["F", "4a", 0.1701, 0.3881, 0.0748], ["F", "4a", 0.1811, 0.7407, 0.1782]], "relaxed_in": "r²SCAN+rVV10", "starting_structure": "a calculated one from the Open Quantum Materials Database"}, "values": {"powder_d_pm_per_V": 1.39, "largest_d_with_pump_and_harmonic_polarised_alike_pm_per_V": 3.26, "light_polarised_for_that_d": "along c", "d_pm_per_V": {"d33": 3.26, "d32": -0.75, "d31": 0.16}, "refractive_indices_for_light_polarised": {"along a": 1.764, "along b": 1.63, "along c": 1.759}, "miller_ratio_pm_per_V": 0.186}, "ground_state": {"method": "r²SCAN+rVV10", "program": "dft", "energy_above_hull_meV_per_atom": 90, "magnetic_order": "none"}, "notes_on_the_results": {"notes": ["The remaining notes are on the crystal's structure and ground state.", "In a separate calculation of its elastic constants at 0 K, a strain lowered the structure's energy, so it came out mechanically unstable. These values are for it undistorted."]}, "run_times": {"this_property": ["r²SCAN DFPT Raman tensors and χ⁽²⁾ with their ground state (16 atoms, 75 k-points, further k-points of its own for the field's response): 7.8 min on 16 vCPUs (Intel Xeon)."]}}